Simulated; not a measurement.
{"formula": "BeSnAsP", "space_group": "I2_12_12_1", "property": "point defect", "of": {"defect": "As on P's site"}, "method": {"name": "HSE06 supercell at one k-point, with the atoms held where r²SCAN left them after a search in PBEsol, and corrected for its size", "program": "VASP 6.6.1, with our DFT code for the band gap and the permittivities, and pydefect 0.10.1 for the correction"}, "notes": ["Charges from +2 to −2 were calculated, in a supercell of 48 atoms whose images lie 10.3 Å apart. There, at one mean-value k-point, away from Γ, VASP relaxed 15 defect structures with PBEsol, and then, with r²SCAN, the best at each charge that the defect held. A relaxation stops, often at its first step in the second functional, once it is predicted to gain under 4 meV more in the first or 8 meV in the second, and that gain is counted. One that runs out of steps may have up to 50 meV left. The size correction (after Kumagai and Oba) uses a static permittivity of 12.4 to 12.6 by axis.", "An electron that might trap itself beside it wasn't sought. Only the nearest neighbours are listed, so longer bonds may be left out."], "values": {"host_band_gap_eV": 1.38, "stable_charges": [0], "transition_levels": []}, "structure": {"cell": {"a": 5.509, "b": 5.508, "c": 11.087}, "sites": [["Be", "4c", 0, 0.25, 0.1321], ["Sn", "4c", 0, 0.25, 0.6268], ["As", "4b", 0.25, 0.443, 0], ["P", "4a", 0.2026, 0, 0.25]], "relaxed_in": "r²SCAN", "starting_structure": "a calculated one from the Open Quantum Materials Database"}, "ground_state": {"method": "r²SCAN", "program": "our DFT code", "energy_above_hull_meV_per_atom": 8, "magnetic_order": "none"}, "notes_on_the_results": {"notes": ["VASP then ran HSE06 on one of the defect's structures and on the perfect cell, with the atoms held. Those are the states that were stable in r²SCAN or might become so, and the hybrid hasn't tested any other charge. The valence-band top is the perfect cell's highest level, moved by r²SCAN's step from its k-point to the true top, and the gap of 1.4 eV is HSE06's by our DFT code. These values leave out spin–orbit coupling, which narrows the ground state's gap by 0.04 eV.", "The defect is neutral at every Fermi level, with no level found in the gap. No positive state was found to be stable in the gap. No negative state was found to be stable in the gap.", "Counting from the valence-band top, the study from r²SCAN's energies, in the same gap, has no level in the gap.", "At a charge of 0, it has 2 Be at 2.27 Å and 2 Sn at 2.61 Å, where P had 2 Be at 2.20 Å and 2 Sn at 2.54 Å.", "The remaining notes are on the crystal's structure and ground state.", "At its size, the gap in r²SCAN is typically 20 to 40% too narrow, by our tests, and can be under half the real one."], "on_the_method": {"known_error": "This sort of defect wasn't checked systematically, but donors' levels deeper than 0.1 eV were 0.3 eV from measured ones on average, and anion vacancies' 0.5 eV."}}, "run_times": {"this_property": ["Our DFT code, r²SCAN single point (8 atoms, 48 k-points): 8 s on 4 vCPUs (AMD EPYC).", "Our DFT code, HSE06 single point with band energies (8 atoms, 5×5×5 k-mesh, bands at 4 k-points): 99 s on 16 vCPUs (AMD EPYC).", "Our DFT code, r²SCAN single point with band energies (8 atoms, 128 k-points, bands at 4 k-points): 10 s on 4 vCPUs (AMD EPYC).", "Our DFT code, r²SCAN DFPT Γ-point phonons, permittivity and Born charges with their ground state (8 atoms, 128 k-points, 432-point k-mesh for the density and further k-points of its own for the field's response): 3.2 min on 16 vCPUs (AMD EPYC).", "pydefect, finite-size charge corrections, 12 runs: 2 to 3 s each on 4 vCPUs (AMD EPYC), summing to 26 s.", "Its runs, timed or not, include those on the perfect crystal, and the semilocal search for the defect's structures."]}}